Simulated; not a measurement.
{"material": "amorphous SiO₂/largely crystalline HfO₂ with an oxide layer of 75% Ho and 25% Ba", "family": "dipole layers between amorphous silica and largely crystalline hafnia", "design": {"dopant": "Ba", "codopant": "Ho", "share": 75}, "added_cations_1e14_per_cm2": {"Ba": 1.81, "Ho": 5.44}, "method": "Learned potentials made this structure. NEP89 quenched the two films, and PET-MAD relaxed them, and then, with every mass set to 25 u, melted the middle of the stack at 5000 K, held it at 3200 K for 4.5 ps, cooled it to 1400 K in 9 ps and then to 100 K, and relaxed it. r²SCAN in our DFT code at 500 eV (PAW, Γ point, dipole correction) then relaxed it for up to 12 steps, towards 0.12 eV/Å. Atoms tagged 0 stayed where the potentials put them, and those tagged 2 moved as one body. The undoped stacks' and crystalline oxides' values were calculated beforehand in our DFT code, with the same PAW files. A threshold shift is the vacuum step of a blank, which is the same stack with a layer of HfO₂, less this stack's. The learned potential is poor for open 4f shells, so it melted Y in place of Ho, and only the DFT relaxation tells the two apart. There Ho is trivalent, with its 4f electrons held in the core, so their levels are left out of the gap.", "check_against_measurements": "This method missed its check: for six elements, differences between mean shifts were 0.32 V off, where 0.25 was allowed and predicting no change gives 0.44. That supports a large change's direction, and not its size. The other quantities are unchecked. No measured shift was compared for Ba. No measured shift was compared for Ho.", "limits": "There is no silicon channel, gate metal or fixed charge, and the layer was put at the interface by hand. The potentials have no explicit long-range electrostatics. PET-MAD's energies favour large dipoles more than r²SCAN's do, so it probably exaggerates differences between layers. The slab's free faces can set its gap. The melt's height is fixed by an assumed volume for each oxide, which the added thickness mostly repeats.", "note": "This is one small glass. Its step scatters from glass to glass by 0.6 to 1.2 V, depending on the layer, so only the mean of many is a prediction. A state's shares are as our DFT code divides it among the atoms, and another division would give other shares.", "caution": "Some of these results are doubtful; see the notes after them.", "zero_of_the_shifts": "The blank only adds HfO₂ to HfO₂, which should shift nothing, yet its vacuum step lies 0.26 ± 0.05 V from that of the stack with no layer, for an unknown cause. So the zero of these shifts is unsure by about that much, and those from the blank were mostly more negative than the measured ones.", "threshold_shift_of_all_cells_V": {"mean": -0.553, "standard_error": 0.078, "cells": 128, "mean_from_the_stack_with_no_layer": -0.289}, "r2SCAN": {"vacuum_step_hafnia_less_silica_eV": -0.301, "slab_gap_eV": 3.739, "highest_filled_state_shares": {"O": 0.94, "Si": 0.0, "Hf": 0.05, "Ba": 0.0, "Ho": 0.0}, "lowest_empty_state_shares": {"O": 0.66, "Si": 0.26, "Hf": 0.01, "Ba": 0.03, "Ho": 0.04}, "threshold_shift_V": -1.291, "largest_force_left_eV_per_angstrom": 0.095, "dopants": {"Ba": {"effective_coordination_number": 4.32, "oxygen_bond_angstrom": 2.682, "share_of_its_oxygens_on_Si": 0.6, "share_of_its_oxygens_on_Hf": 0.2}, "Ho": {"effective_coordination_number": 5.62, "oxygen_bond_angstrom": 2.272, "share_of_its_oxygens_on_Si": 0.4, "share_of_its_oxygens_on_Hf": 0.56}}, "Si_O_Si_bridges": 43, "oxygens_on_one_Si": 10, "O_O_bonds": 0}, "structure_from_the_learned_potentials": {"cell_angstrom": [10.5, 10.5, 29.0], "elements": "O O O Si O Si O Si O O O Si Si O Si O Si O O Si O O O Si Si O O O Si Si O Si O Si O Si O Si O Si O O Si O Si O O O O Si O O O O O O O O O O Si O Si O Si O O O O O Si O O O O O Hf O Hf Hf Hf Hf O O O O Hf O O Hf O O Hf O O Hf O O Hf O O O Hf O O O O Hf O Hf Hf O O O Hf O Hf O Hf O Hf O O Hf O O O O O O O O O O Hf Hf O Hf O Hf O O Hf O Ba Ho O Ho O Ho O O O O Ho O Ho O O O O Ba Ho", "tags": "0001011001011100000101101101110001101010100110110100101011000011010100011111211122112121222222122211211121212212221112121112222121121121221221121111111111111111111", "positions_angstrom": [[5.747, 2.725, 7.552], [1.735, 3.892, 5.583], [0.318, 4.396, 7.73], [6.268, 3.138, 9.098], [6.294, 5.914, 7.412], [4.833, 4.298, 11.489], [1.272, 4.061, 10.334], [0.259, 4.372, 6.102], [9.318, 0.576, 5.321], [7.887, 4.398, 11.634], [5.131, 6.697, 5.316], [9.572, 9.795, 10.706], [0.51, 5.032, 9.255], [1.528, 5.587, 12.698], [8.843, 1.992, 5.982], [10.344, 5.91, 5.699], [7.461, 5.685, 8.514], [9.013, 8.357, 5.961], [1.593, 8.544, 7.685], [6.295, 9.301, 11.175], [6.5, 4.325, 5.361], [5.498, 8.78, 9.823], [10.071, 9.888, 12.205], [5.953, 2.95, 5.963], [1.371, 8.046, 9.199], [7.243, 1.957, 15.556], [3.918, 0.04, 8.548], [9.644, 5.354, 10.012], [8.475, 5.795, 11.043], [4.17, 8.902, 8.932], [9.634, 3.344, 5.492], [9.035, 6.769, 6.163], [1.346, 0.962, 8.354], [1.734, 4.169, 11.935], [5.707, 3.219, 12.378], [6.416, 5.857, 5.782], [0.086, 8.688, 9.95], [2.049, 9.017, 6.203], [6.929, 2.215, 10.315], [10.226, 0.905, 8.385], [7.347, 6.391, 9.97], [4.352, 7.884, 7.655], [3.193, 3.701, 6.311], [1.342, 6.436, 9.161], [5.528, 6.867, 13.169], [0.735, 9.336, 5.345], [2.829, 8.536, 9.87], [5.157, 5.798, 11.961], [9.304, 1.963, 7.551], [7.228, 2.937, 11.798], [8.743, 6.346, 7.736], [9.842, 10.011, 7.658], [3.338, 3.811, 11.758], [4.4, 3.028, 5.398], [7.949, 9.394, 10.849], [3.531, 5.275, 6.792], [5.104, 3.983, 9.89], [1.27, 3.006, 12.965], [7.236, 1.981, 5.646], [2.794, 10.474, 6.31], [9.833, 9.723, 6.058], [7.792, 6.409, 5.208], [8.488, 2.214, 14.557], [8.068, 2.204, 12.956], [3.943, 6.858, 6.418], [9.747, 0.72, 9.911], [7.516, 4.09, 8.831], [6.303, 8.137, 12.395], [2.828, 7.73, 5.605], [3.059, 2.506, 7.433], [2.815, 0.906, 7.663], [5.559, 0.079, 11.726], [1.664, 8.302, 20.152], [3.398, 4.493, 15.219], [2.497, 9.953, 13.536], [0.411, 7.707, 18.102], [0.42, 5.486, 23.362], [7.545, 2.336, 18.438], [5.853, 3.677, 18.448], [0.518, 9.643, 18.99], [2.171, 8.15, 22.257], [7.418, 5.486, 23.362], [6.976, 10.203, 17.858], [2.04, 0.45, 18.742], [7.42, 6.739, 21.778], [7.219, 4.743, 17.186], [9.169, 8.15, 22.26], [5.629, 2.444, 20.156], [7.417, 4.015, 21.974], [5.666, 2.899, 22.264], [0.418, 9.265, 21.974], [9.167, 4.338, 23.789], [7.42, 0.234, 23.368], [7.417, 1.488, 21.786], [9.224, 7.721, 20.227], [0.419, 0.233, 23.368], [5.673, 9.587, 23.789], [2.169, 4.336, 23.791], [1.568, 2.579, 17.899], [0.888, 4.368, 17.225], [7.422, 9.267, 21.971], [4.301, 2.292, 17.928], [7.715, 6.412, 19.737], [9.182, 0.057, 19.332], [5.664, 1.531, 23.74], [3.882, 7.666, 18.296], [2.167, 6.779, 23.729], [0.56, 6.522, 19.71], [5.669, 6.781, 23.732], [3.918, 5.486, 23.36], [4.142, 6.206, 19.608], [3.915, 4.013, 21.972], [9.167, 9.585, 23.792], [9.17, 1.529, 23.74], [5.727, 8.637, 18.27], [2.339, 2.73, 19.934], [7.323, 6.65, 16.117], [2.166, 1.526, 23.742], [10.409, 7.739, 16.154], [5.666, 4.34, 23.786], [3.803, 1.32, 19.638], [0.22, 8.601, 14.342], [5.277, 10.356, 19.603], [2.167, 2.896, 22.267], [0.418, 6.738, 21.776], [3.919, 6.739, 21.776], [2.171, 9.584, 23.787], [6.045, 5.119, 19.85], [9.171, 6.779, 23.734], [0.135, 9.839, 16.864], [5.806, 7.705, 20.1], [0.418, 1.486, 21.785], [9.379, 5.973, 16.288], [5.607, 7.7, 16.405], [9.167, 2.898, 22.266], [9.281, 4.135, 17.291], [3.916, 1.487, 21.784], [5.672, 8.15, 22.258], [7.426, 7.433, 18.091], [3.921, 0.233, 23.367], [3.923, 9.266, 21.973], [9.332, 5.213, 19.17], [7.166, 0.795, 19.633], [0.419, 4.013, 21.974], [3.175, 0.826, 11.568], [8.703, 0.633, 16.978], [1.662, 6.798, 15.484], [8.698, 8.578, 13.319], [4.402, 5.043, 17.92], [0.961, 0.29, 14.796], [1.902, 2.017, 15.973], [8.437, 8.249, 15.53], [10.121, 2.259, 17.803], [9.371, 0.842, 14.761], [3.762, 6.402, 16.221], [6.616, 6.302, 14.236], [2.038, 7.724, 13.44], [9.384, 3.447, 15.205], [2.264, 5.598, 19.769], [4.145, 7.241, 13.916], [8.942, 6.816, 12.159], [4.611, 2.347, 15.217], [1.314, 4.294, 14.92]]}, "structure_after_r2SCAN": {"cell_angstrom": [10.5, 10.5, 29.0], "elements": "O O O Si O Si O Si O O O Si Si O Si O Si O O Si O O O Si Si O O O Si Si O Si O Si O Si O Si O Si O O Si O Si O O O O Si O O O O O O O O O O Si O Si O Si O O O O O Si O O O O O Hf O Hf Hf Hf Hf O O O O Hf O O Hf O O Hf O O Hf O O Hf O O O Hf O O O O Hf O Hf Hf O O O Hf O Hf O Hf O Hf O O Hf O O O O O O O O O O Hf Hf O Hf O Hf O O Hf O Ba Ho O Ho O Ho O O O O Ho O Ho O O O O Ba Ho", "tags": "0001011001011100000101101101110001101010100110110100101011000011010100011111211122112121222222122211211121212212221112121112222121121121221221121111111111111111111", "positions_angstrom": [[5.747, 2.725, 7.552], [1.735, 3.892, 5.583], [0.318, 4.396, 7.73], [6.276, 3.109, 9.045], [6.294, 5.914, 7.412], [4.739, 4.124, 11.341], [1.302, 3.869, 10.104], [0.259, 4.372, 6.102], [9.318, 0.576, 5.321], [7.966, 4.205, 11.577], [5.131, 6.697, 5.316], [9.559, 9.791, 10.718], [0.526, 4.994, 9.233], [1.41, 5.215, 12.466], [8.843, 1.992, 5.982], [10.344, 5.91, 5.699], [7.461, 5.685, 8.514], [9.013, 8.357, 5.961], [1.593, 8.544, 7.685], [6.241, 9.224, 11.195], [6.5, 4.325, 5.361], [5.518, 8.779, 9.778], [10.109, 9.891, 12.189], [5.953, 2.95, 5.963], [1.365, 8.03, 9.194], [6.978, 1.496, 15.236], [3.918, 0.04, 8.548], [9.68, 5.29, 10.012], [8.487, 5.654, 11.045], [4.174, 8.902, 8.92], [9.634, 3.344, 5.492], [9.035, 6.769, 6.163], [1.346, 0.962, 8.354], [1.696, 3.828, 11.709], [5.705, 3.158, 12.242], [6.416, 5.857, 5.782], [0.086, 8.686, 9.941], [2.049, 9.017, 6.203], [6.896, 2.104, 10.175], [10.226, 0.905, 8.385], [7.365, 6.322, 9.995], [4.352, 7.884, 7.655], [3.193, 3.701, 6.311], [1.349, 6.418, 9.187], [5.379, 6.623, 12.925], [0.735, 9.336, 5.345], [2.829, 8.526, 9.852], [4.921, 5.688, 11.643], [9.304, 1.963, 7.551], [7.197, 2.788, 11.664], [8.743, 6.346, 7.736], [9.842, 10.011, 7.658], [3.301, 3.48, 11.599], [4.4, 3.028, 5.398], [7.932, 9.355, 10.921], [3.531, 5.275, 6.792], [5.044, 3.881, 9.755], [1.174, 2.596, 12.607], [7.236, 1.981, 5.646], [2.794, 10.474, 6.31], [9.833, 9.723, 6.058], [7.792, 6.409, 5.208], [8.251, 1.627, 14.272], [7.954, 1.812, 12.672], [3.943, 6.858, 6.418], [9.725, 0.701, 9.901], [7.516, 4.09, 8.831], [6.21, 7.951, 12.297], [2.828, 7.73, 5.605], [3.059, 2.506, 7.433], [2.815, 0.906, 7.663], [5.466, -0.046, 11.799], [1.495, 7.548, 19.674], [3.202, 3.948, 14.772], [2.347, 9.542, 13.278], [0.193, 7.06, 17.674], [0.22, 4.699, 22.863], [7.386, 1.648, 18.029], [5.678, 2.968, 17.966], [0.316, 8.959, 18.591], [1.971, 7.364, 21.758], [7.219, 4.7, 22.863], [6.789, 9.528, 17.408], [1.855, -0.264, 18.307], [7.22, 5.952, 21.28], [7.09, 4.129, 16.807], [8.969, 7.363, 21.761], [5.426, 1.698, 19.654], [7.218, 3.228, 21.475], [5.466, 2.112, 21.765], [0.218, 8.478, 21.476], [8.968, 3.552, 23.29], [7.221, -0.552, 22.869], [7.217, 0.702, 21.288], [9.022, 6.982, 19.738], [0.219, -0.553, 22.87], [5.474, 8.8, 23.291], [1.969, 3.55, 23.293], [1.402, 1.964, 17.492], [0.721, 3.766, 16.864], [7.222, 8.481, 21.472], [4.075, 1.605, 17.449], [7.511, 5.674, 19.249], [8.972, -0.618, 18.903], [5.464, 0.744, 23.242], [3.696, 6.962, 17.812], [1.968, 5.992, 23.231], [0.384, 5.794, 19.221], [5.469, 5.995, 23.233], [3.718, 4.7, 22.861], [3.951, 5.483, 19.111], [3.716, 3.227, 21.473], [8.967, 8.799, 23.294], [8.971, 0.742, 23.242], [5.551, 7.95, 17.825], [2.153, 2.008, 19.488], [7.205, 6.025, 15.704], [1.967, 0.74, 23.244], [10.246, 7.142, 15.759], [5.467, 3.554, 23.287], [3.598, 0.582, 19.15], [0.097, 8.158, 14.033], [5.059, 9.621, 19.14], [1.967, 2.11, 21.768], [0.219, 5.951, 21.278], [3.72, 5.952, 21.278], [1.972, 8.798, 23.288], [5.84, 4.364, 19.389], [8.972, 5.993, 23.235], [-0.066, 9.254, 16.496], [5.612, 6.953, 19.616], [0.219, 0.7, 21.286], [9.254, 5.328, 15.813], [5.476, 7.068, 15.972], [8.967, 2.112, 21.767], [9.12, 3.484, 16.9], [3.716, 0.701, 21.286], [5.472, 7.364, 21.759], [7.267, 6.778, 17.652], [3.721, -0.553, 22.869], [3.724, 8.48, 21.475], [9.162, 4.501, 18.748], [6.934, 0.096, 19.198], [0.219, 3.227, 21.476], [2.94, 0.536, 11.442], [8.535, 0.011, 16.674], [1.516, 6.248, 15.112], [8.585, 8.484, 13.208], [4.265, 4.363, 17.406], [0.695, -0.186, 14.388], [1.681, 1.48, 15.533], [8.286, 7.676, 15.201], [9.959, 1.636, 17.43], [8.959, 0.132, 14.431], [3.624, 5.817, 15.797], [6.414, 5.799, 13.844], [1.899, 7.294, 13.182], [9.3, 2.735, 14.874], [2.086, 4.861, 19.254], [3.992, 6.949, 13.681], [8.93, 6.672, 12.16], [4.343, 1.718, 14.772], [1.124, 3.807, 14.606]]}, "notes_on_the_results": {"known_limit": "Where our DFT code holds a lanthanide's 4f shell in the core, it uses pslibrary's PAW files with an added f projector. That projector was set by agreement with VASP, so a repeat in VASP isn't wholly independent. "}, "run_times": ["melt and quench of 2 cells with the learned potential PET-MAD, 64 runs (163 atoms): 2,783 to 5,676 s each on 4 vCPUs (AMD EPYC, Intel Xeon).", "r²SCAN relaxation in our DFT code, 128 runs (163 atoms): 131 to 1,271 s each on 16 vCPUs (AMD EPYC, Intel Xeon).", "HSE06 single point in our DFT code, 4 runs (163 atoms): 660 to 1,453 s each on 16 vCPUs (Intel Xeon)."]}